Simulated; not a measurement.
{"formula": "Cu3Au", "space_group": "Pm-3m", "property": "the elastic constants, and the bulk, shear and Young's moduli", "method": {"name": "small strains, starting from the crystal as relaxed in PBE", "program": "our DFT code", "run_in": "PBE", "as_run": ["Our DFT code strained the relaxed crystal, in PBE."], "in_general": "The cell is strained slightly along each independent direction, its atoms are relaxed, and the elastic constants are read from the stresses, in the ground state's own method and magnetic order. The moduli are Hill's means for a dense polycrystal at 0 K. They say how a perfect crystal gives at first, and nothing of when it yields or breaks. Our DFT code, VASP or ABINIT gives the forces and stresses, and our own scripts fit the constants to them. Outside our DFT code they also relax the atoms, and they correct VASP's stress for its cutoff.", "caveats": ["It also exists as a random alloy. This is the ordered form, which has the same cubic axes."]}, "notes": ["Our DFT code strained the relaxed crystal, in PBE."], "structure": {"cell": {"a": 3.78}, "sites": [["Cu", "3c", 0, 0.5, 0.5], ["Au", "1a", 0, 0, 0]], "relaxed_in": "PBE", "starting_structure": "a measured one from the Crystallography Open Database"}, "values": {"bulk_modulus_in_GPa": 142, "shear_modulus_in_GPa": 46, "Young's_modulus_in_GPa": 124}, "notes_on_the_results": {"notes": ["Elastic constants in GPa (atoms relaxed under strains of about 2%): C₁₁ = 178, C₁₂ = 124, C₄₄ = 65.2.", "A polycrystal, by Hill's mean: bulk modulus 142 GPa, shear modulus 45.9 GPa, Young's modulus 124 GPa, Poisson's ratio 0.35."]}, "run_times": {"this_calculation": ["Our DFT code, PBE relaxation in a fixed cell for the elastic constants, 2 runs (4 atoms, 20×20×20 k-mesh, 1 step): 18 to 22 s each on 16 vCPUs (Intel Xeon)."]}}